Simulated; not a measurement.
{"subject": "Diffusion of Zr in place of Rh, with one Rh vacancy, along the Σ3 (112)[1-10] symmetric tilt boundary of RhAl (CsCl type)", "series": ["Vacancies, alone or with a guest, diffusing along the Σ3 (112)[1-10] symmetric tilt boundary of RhAl (CsCl type), in which the moving element changes", "Diffusion of Zr in place of Rh, with one Rh vacancy, along grain boundaries of RhAl (CsCl type), in which the boundary changes"], "method": "Plane-wave PAW r²SCAN, at a cutoff of 450 eV, with no spin–orbit coupling, zero-point energy, tunnelling or entropy. The periodic cell has 192 sites and one defect, 9.9 Å from its images. Its size is fixed, as are the atoms at its second boundary, 14.8 Å away. The perfect crystal's cell has 128 sites, and meshes that are about as dense. The perfect crystal's lowest form was also relaxed in r²SCAN in a cell of 432 sites. That changes its lowest energy by -0.12 eV in r²SCAN, and the segregation energies count from there. PBEsol and RPBE take r²SCAN's change. The perfect crystal's barriers are still the smaller cell's. A learned potential proposed the defect's forms and the hops between them, some of several atoms at once, within about 4.5 Å of the boundary. An optimiser of ours then relaxed on r²SCAN's forces the forms that might be lowest, and the forms and saddles of the lowest routes, aiming at 0.03 eV/Å, on 4 k-points and with a Gaussian smearing of 0.25 eV. Those runs had no spin. It passed by those of the host's hops that the potential, corrected by the case's DFT results, put about 0.3 eV or more under their route's top. Hops in which atoms pass from site to site in a ring round the cell, or that take an antisite about half its width from the rest of the defect, were left out. Each relaxed hop was traced from end to end, in steps that move no atom by more than about 1 Å, so a short one may have no points but its ends and its top. No frequencies were calculated. Each energy is a single point on 22 k-points, with a search for lower electronic states, extrapolated from a smearing of 0.15 eV. There the program solves a few k-points and interpolates to the rest, and the search's trials take a coarser mesh. The other methods are such single points on r²SCAN's deciding structures, on 22 k-points, scaled to their own volume of RhAl: PBEsol (360 eV, lengths × 0.9977) and RPBE (360 eV, lengths × 1.0142). Lengths, charges and moments are r²SCAN's. A route is a chain of hops that carries Zr on without end, at least partly along the named direction, and its migration barrier is its highest point over that defect's lowest form. A guest and its vacancy or extra atom travel together, within about half the cell's width, so routes on which they part are left out. Of the host's atoms only Rh was sent from site to site, so forms and routes with antisites weren't sought, though any that turned up count. They could raise or lower the barrier. Each migration barrier counts from the lowest state in its own cell, so where the boundary binds the mover it can have a higher one than the crystal and still carry more.", "known_errors": "In random cases without a gap, a second search, twice as hard and on another potential, changed the easiest direction's value by 0.03 eV on average (2% of the mean value), and by over 0.1 eV in 4 of 32, and the other direction's by 0.02 eV on average (1% of the mean value), and by over 0.1 eV in 3 of 32. In tests, mostly of metals' grain boundaries, a new search in a cell of about twice the area changed the easiest direction's value by 0.15 eV on average (8% of the mean value), and by over 0.1 eV in 7 of 12, and the other direction's by 0.13 eV on average (6% of the mean value), and by over 0.1 eV in 3 of 11. One ordered boundary or interface at 0 K isn't a real one, which is more disordered and has many routes. ", "lab_check": "Too few measurements could be compared to pass or fail our migration barriers in conducting compounds. The mean error of r²SCAN was 1.56 eV for 3 loosely measured activation energies of guests in films of TiN (205% of their size, with all of ours too high). Such measurements disagree widely, and a film may have open gaps between its grains.", "clean_boundary": {"method": "r²SCAN", "crystal": "CsCl type", "sigma": 3, "disorientation_deg": 60.0, "energy_J_m2": 0.646, "excess_volume_A": 0.18, "work_of_separation_J_m2": 3.93, "roomiest_hole_radius_A": 1.9, "roomiest_hole_radius_in_the_bulk_A": 1.67, "repeat_in_coincidence_cells": 1, "found_by": "A search of 1,212 trials on interatomic potentials, ranked by the learned PET-MAD, varied the grains' slide, the boundary's number of atoms and its repeat, at the crystal's composition. r²SCAN relaxed the lowest candidates, and this is the lowest of those that ended soundly, or the simplest that ties with it."}, "doubts": ["Some of these results are doubtful; see the notes after them."], "in_the_perfect_crystal": [{"defect": "Zr in place of Rh, with one Rh vacancy", "searched": {"PET-MAD": {"starts": 20, "forms": 5, "paths": 16}, "r²SCAN": {"forms": 3, "paths": 2}}, "forms": [{"form": "A", "Zr": {"neighbours_A": {"Al": [2.73, 2.73, 2.74, 2.74, 2.74, 2.74, 2.76, 2.77], "Rh": [2.9, 2.91, 2.93, 2.94, 3.01, 3.01]}, "next_atom_beyond_those_A": 4.18, "Voronoi_volume_A3": 14.9, "from_the_nearest_Rh_site_A": 0.07, "Bader_charge_e": 1.19}, "emptiest_Rh_site_before_it_was_emptied": {"neighbours_A": {"Al": [2.58, 2.58, 2.58, 2.58, 2.58, 2.58, 2.58, 2.58], "Rh": [2.98, 2.98, 2.98, 2.98, 2.98, 2.98]}, "next_atom_beyond_those_A": 4.21, "Voronoi_volume_A3": 13.2}, "nearest_atom_to_that_site_now_A": 2.36, "Zr_to_that_A": 4.14, "over_the_lowest_form_eV": {"r²SCAN": 0.0}}, {"form": "B", "Zr": {"neighbours_A": {"Al": [2.71, 2.71, 2.71, 2.71, 2.74, 2.74, 2.74, 2.74], "Rh": [2.86, 2.92, 2.92, 2.93, 2.94]}, "next_atom_beyond_those_A": 4.16, "Voronoi_volume_A3": 14.9, "from_the_nearest_Rh_site_A": 0.1, "Bader_charge_e": 0.92}, "emptiest_Rh_site_before_it_was_emptied": {"neighbours_A": {"Al": [2.58, 2.58, 2.58, 2.58, 2.58, 2.58, 2.58, 2.58], "Rh": [2.98, 2.98, 2.98, 2.98, 2.98, 2.98]}, "next_atom_beyond_those_A": 4.21, "Voronoi_volume_A3": 13.2}, "nearest_atom_to_that_site_now_A": 2.5, "Zr_to_that_A": 3.08, "over_the_lowest_form_eV": {"r²SCAN": 1.1}}], "main_hops": [{"hop": 1, "between_forms": ["B", "B"], "atoms_that_move_A": [["Zr", 3.18]], "Zr_at_the_top": {"neighbours_A": {"Al": [2.49, 2.49, 2.49, 2.49]}, "next_atom_beyond_those_A": 3.32, "Voronoi_volume_A3": 18.4, "Bader_charge_e": 0.25}, "top_over_its_two_ends_eV": {"r²SCAN": [0.89, 0.89]}, "top_over_the_lowest_form_eV": {"r²SCAN": 1.99}}, {"hop": 2, "between_forms": ["A", "B"], "atoms_that_move_A": [["Rh", 3.05]], "Rh_at_the_top": {"neighbours_A": {"Al": [2.32, 2.32, 2.34, 2.35]}, "next_atom_beyond_those_A": 3.15, "Voronoi_volume_A3": 17.1, "Bader_charge_e": -1.89, "moment_muB": 0.02}, "top_over_its_two_ends_eV": {"r²SCAN": [3.92, 2.82]}, "top_over_the_lowest_form_eV": {"r²SCAN": 3.92}}], "lowest_route_in_any_direction": {"hops_in_a_repeat": 5, "repeat_A": 2.98, "highest_hop": 2, "migration_barrier_eV": {"r²SCAN": 3.92, "PBEsol": 3.84, "RPBE": 3.47}}}], "at_the_boundary": [{"defect": "Zr in place of Rh, with one Rh vacancy", "searched": {"PET-MAD": {"starts": 76, "forms": 76, "paths": 377}, "r²SCAN": {"forms": 23, "paths": 19, "further_tops_looked_at": 1}}, "forms": [{"form": "A", "Zr": {"height_A": 1.2, "neighbours_A": {"Rh": [2.63, 2.68, 2.68], "Al": [2.72, 2.76, 2.76, 2.95, 2.95, 3.08, 3.13, 3.17]}, "next_atom_beyond_those_A": 3.41, "Voronoi_volume_A3": 16.8, "from_the_nearest_Rh_site_A": 0.74, "Bader_charge_e": 1.34}, "emptiest_Rh_site_before_it_was_emptied": {"height_A": 1.37, "neighbours_A": {"Al": [2.5, 2.53, 2.53, 2.56, 2.6, 2.66, 2.66], "Rh": [2.75, 2.95, 2.95, 2.97, 3.03, 3.03]}, "next_atom_beyond_those_A": 3.73, "Voronoi_volume_A3": 13.7}, "nearest_atom_to_that_site_now_A": 1.35, "Zr_to_that_A": 4.45, "host_atoms_well_off_their_sites": 1, "over_the_lowest_form_eV": {"r²SCAN": 0.0}}, {"form": "B", "Zr": {"height_A": 1.15, "neighbours_A": {"Rh": [2.56, 2.73, 2.73, 2.85, 3.23, 3.23], "Al": [2.75, 2.75, 2.9, 2.9, 2.92, 3.0, 3.19, 3.22]}, "next_atom_beyond_those_A": 3.88, "Voronoi_volume_A3": 16.2, "from_the_nearest_Rh_site_A": 0.49, "Bader_charge_e": 1.44}, "emptiest_Rh_site_before_it_was_emptied": {"height_A": 1.37, "neighbours_A": {"Al": [2.5, 2.53, 2.53, 2.56, 2.6, 2.66, 2.66], "Rh": [2.75, 2.95, 2.95, 2.97, 3.03, 3.03]}, "next_atom_beyond_those_A": 3.73, "Voronoi_volume_A3": 13.7}, "nearest_atom_to_that_site_now_A": 1.73, "Zr_to_that_A": 4.73, "host_atoms_well_off_their_sites": 1, "over_the_lowest_form_eV": {"r²SCAN": 0.09}}, {"form": "C", "Zr": {"height_A": 1.28, "neighbours_A": {"Rh": [2.5, 2.66, 2.67, 2.71, 2.76], "Al": [2.76, 2.77, 2.94, 2.95, 3.01, 3.06, 3.17]}, "next_atom_beyond_those_A": 3.52, "Voronoi_volume_A3": 16.3, "from_the_nearest_Rh_site_A": 2.41, "Bader_charge_e": 1.52}, "antisites": ["Al on Rh, 4.2 Å from the empty site", "Zr on Al, 2.6 Å from the empty site"], "element_of_the_empty_site": "Rh", "emptiest_Rh_site_before_it_was_emptied": {"height_A": 1.37, "neighbours_A": {"Al": [2.5, 2.53, 2.53, 2.56, 2.6, 2.66, 2.66], "Rh": [2.75, 2.95, 2.95, 2.97, 3.03, 3.03]}, "next_atom_beyond_those_A": 3.73, "Voronoi_volume_A3": 13.7}, "nearest_atom_to_that_site_now_A": 0.13, "Zr_to_that_A": 2.76, "host_atoms_well_off_their_sites": 1, "over_the_lowest_form_eV": {"r²SCAN": 0.64}}, {"form": "D", "Zr": {"height_A": 2.21, "neighbours_A": {"Rh": [2.61, 2.77, 2.78, 3.14, 3.3, 3.33], "Al": [2.71, 2.73, 2.74, 2.82, 2.86, 2.9, 3.01, 3.02]}, "next_atom_beyond_those_A": 3.78, "Voronoi_volume_A3": 16.2, "from_the_nearest_Rh_site_A": 0.5, "Bader_charge_e": 1.35}, "emptiest_Rh_site_before_it_was_emptied": {"height_A": 1.37, "neighbours_A": {"Al": [2.5, 2.53, 2.53, 2.56, 2.6, 2.66, 2.66], "Rh": [2.75, 2.95, 2.95, 2.97, 3.03, 3.03]}, "next_atom_beyond_those_A": 3.73, "Voronoi_volume_A3": 13.7}, "nearest_atom_to_that_site_now_A": 1.2, "Zr_to_that_A": 3.84, "host_atoms_well_off_their_sites": 1, "over_the_lowest_form_eV": {"r²SCAN": 0.78}}, {"form": "E", "Zr": {"height_A": 0.02, "neighbours_A": {"Al": [2.64, 2.75, 2.8, 2.81, 2.82, 2.83, 2.83, 2.84], "Rh": [2.79, 2.87, 2.87, 3.14, 3.16]}, "next_atom_beyond_those_A": 4.07, "Voronoi_volume_A3": 16.1, "from_the_nearest_Rh_site_A": 0.21, "Bader_charge_e": 0.99}, "emptiest_Rh_site_before_it_was_emptied": {"height_A": 1.37, "neighbours_A": {"Al": [2.5, 2.53, 2.53, 2.56, 2.6, 2.66, 2.66], "Rh": [2.75, 2.95, 2.95, 2.97, 3.03, 3.03]}, "next_atom_beyond_those_A": 3.73, "Voronoi_volume_A3": 13.7}, "nearest_atom_to_that_site_now_A": 2.44, "Zr_to_that_A": 2.93, "over_the_lowest_form_eV": {"r²SCAN": 1.07}}, {"form": "F", "Zr": {"height_A": 1.13, "neighbours_A": {"Rh": [2.55, 2.9, 2.96, 2.97, 2.99, 3.17], "Al": [2.75, 2.77, 2.77, 2.8, 2.8, 2.82, 2.82]}, "next_atom_beyond_those_A": 3.46, "Voronoi_volume_A3": 15.6, "from_the_nearest_Rh_site_A": 0.27, "Bader_charge_e": 1.27}, "emptiest_Rh_site_before_it_was_emptied": {"height_A": 0.0, "neighbours_A": {"Al": [2.57, 2.59, 2.62, 2.62, 2.64, 2.64, 2.64, 2.64], "Rh": [3.03, 3.03, 3.03, 3.03, 3.05, 3.05]}, "next_atom_beyond_those_A": 4.21, "Voronoi_volume_A3": 14.0}, "nearest_atom_to_that_site_now_A": 2.46, "Zr_to_that_A": 4.13, "over_the_lowest_form_eV": {"r²SCAN": 1.21}}, {"form": "G", "Zr": {"height_A": 2.41, "neighbours_A": {"Rh": [2.71, 2.71, 2.98, 3.04, 3.07, 3.08], "Al": [2.76, 2.76, 2.76, 2.77, 2.77, 2.83, 2.86, 2.96]}, "next_atom_beyond_those_A": 4.08, "Voronoi_volume_A3": 15.4, "from_the_nearest_Rh_site_A": 0.2, "Bader_charge_e": 1.33}, "emptiest_Rh_site_before_it_was_emptied": {"height_A": 2.51, "neighbours_A": {"Al": [2.56, 2.56, 2.57, 2.57, 2.59, 2.59, 2.59, 2.65], "Rh": [2.95, 2.95, 2.98, 2.98, 3.0, 3.05]}, "next_atom_beyond_those_A": 4.19, "Voronoi_volume_A3": 13.3}, "nearest_atom_to_that_site_now_A": 2.13, "Zr_to_that_A": 4.99, "over_the_lowest_form_eV": {"r²SCAN": 1.3}}, {"form": "H", "Zr": {"height_A": 1.07, "neighbours_A": {"Rh": [2.52, 2.77, 2.8, 3.02, 3.03], "Al": [2.7, 2.76, 2.81, 2.81, 2.82, 2.84, 2.9]}, "next_atom_beyond_those_A": 3.34, "Voronoi_volume_A3": 15.5, "from_the_nearest_Rh_site_A": 0.38, "Bader_charge_e": 1.15}, "emptiest_Rh_site_before_it_was_emptied": {"height_A": 2.51, "neighbours_A": {"Al": [2.56, 2.56, 2.57, 2.57, 2.59, 2.59, 2.59, 2.65], "Rh": [2.95, 2.95, 2.98, 2.98, 3.0, 3.05]}, "next_atom_beyond_those_A": 4.19, "Voronoi_volume_A3": 13.3}, "nearest_atom_to_that_site_now_A": 2.35, "Zr_to_that_A": 3.26, "over_the_lowest_form_eV": {"r²SCAN": 1.37}}, {"form": "I", "Zr": {"height_A": 1.08, "neighbours_A": {"Rh": [2.51, 2.88, 2.98, 3.09, 3.13], "Al": [2.71, 2.8, 2.8, 2.81, 2.81, 2.83, 2.88]}, "next_atom_beyond_those_A": 3.38, "Voronoi_volume_A3": 16.5, "from_the_nearest_Rh_site_A": 0.32, "Bader_charge_e": 1.14}, "emptiest_Rh_site_before_it_was_emptied": {"height_A": 0.0, "neighbours_A": {"Al": [2.57, 2.59, 2.62, 2.62, 2.64, 2.64, 2.64, 2.64], "Rh": [3.03, 3.03, 3.03, 3.03, 3.05, 3.05]}, "next_atom_beyond_those_A": 4.21, "Voronoi_volume_A3": 14.0}, "nearest_atom_to_that_site_now_A": 2.57, "Zr_to_that_A": 2.81, "over_the_lowest_form_eV": {"r²SCAN": 1.67}}], "main_hops": [{"hop": 1, "between_forms": ["C", "D"], "atoms_that_move_A": [["Zr", 1.95], ["Al", 1.18]], "Zr_at_the_top": {"height_A": 1.69, "neighbours_A": {"Rh": [2.47, 2.62, 2.65, 3.07], "Al": [2.74, 2.74, 2.84, 2.89, 3.1]}, "next_atom_beyond_those_A": 3.24, "Voronoi_volume_A3": 17.5, "Bader_charge_e": 1.46}, "top_over_its_two_ends_eV": {"r²SCAN": [0.94, 0.8]}, "top_over_the_lowest_form_eV": {"r²SCAN": 1.58}}, {"hop": 2, "between_forms": ["E", "I"], "atoms_that_move_A": [["Zr", 2.7]], "Zr_at_the_top": {"height_A": 0.68, "neighbours_A": {"Rh": [2.53], "Al": [2.57, 2.58, 2.58]}, "next_atom_beyond_those_A": 2.91, "Voronoi_volume_A3": 19.1, "Bader_charge_e": 0.65}, "top_over_its_two_ends_eV": {"r²SCAN": [1.45, 0.86]}, "top_over_the_lowest_form_eV": {"r²SCAN": 2.53}}, {"hop": 3, "between_forms": ["D", "G"], "atoms_that_move_A": [["Rh", 3.03], ["Al", 1.37]], "Rh_at_the_top": {"height_A": 1.6, "neighbours_A": {"Al": [2.27, 2.33, 2.44, 2.45, 2.58]}, "next_atom_beyond_those_A": 2.97, "Voronoi_volume_A3": 15.2}, "top_over_its_two_ends_eV": {"r²SCAN": [2.52, 2.0]}, "top_over_the_lowest_form_eV": {"r²SCAN": 3.3}}, {"hop": 4, "between_forms": ["F", "H"], "atoms_that_move_A": [["Rh", 3.07]], "Rh_at_the_top": {"height_A": 1.17, "neighbours_A": {"Al": [2.33, 2.37, 2.41, 2.43]}, "next_atom_beyond_those_A": 2.92, "Voronoi_volume_A3": 17.5, "Bader_charge_e": -2.24}, "top_over_its_two_ends_eV": {"r²SCAN": [2.75, 2.59]}, "top_over_the_lowest_form_eV": {"r²SCAN": 3.96}}], "lowest_route_along_[1-10]": {"hops_in_a_repeat": 6, "repeat_A": {"[1-10]": 4.21, "[11-1]": 0.0}, "highest_hop": 3, "migration_barrier_eV": {"r²SCAN": 3.3, "PBEsol": 3.22, "RPBE": 2.88}}, "lowest_route_along_[11-1]": {"hops_in_a_repeat": 19, "repeat_A": {"[1-10]": 0.0, "[11-1]": 5.16}, "highest_hop": 4, "migration_barrier_eV": {"r²SCAN": 3.96, "PBEsol": 3.87, "RPBE": 3.46}}}], "result": {"in the perfect crystal": {"migration_barrier_eV": {"r²SCAN": 3.92, "PBEsol": 3.84, "RPBE": 3.47}}, "along [1-10]": {"migration_barrier_eV": {"r²SCAN": 3.3, "PBEsol": 3.22, "RPBE": 2.88}}, "along [11-1]": {"migration_barrier_eV": {"r²SCAN": 3.96, "PBEsol": 3.87, "RPBE": 3.46}}, "segregation_energy_eV_negative_if_bound": {"r²SCAN": -1.52, "PBEsol": -1.36, "RPBE": -1.25}, "easiest_top_over_the_lowest_state_in_the_perfect_crystal_eV": {"r²SCAN": 1.79, "PBEsol": 1.85, "RPBE": 1.63}, "easiest_direction_less_the_perfect_crystal_eV": {"r²SCAN": -0.62, "PBEsol": -0.62, "RPBE": -0.59}, "agreement": "The methods agree on the sign. In r²SCAN, PBEsol and RPBE the migration barrier is lower along the boundary. They span 0.03 eV, or 5% of the largest.", "with_the_segregation_energy_counted": {"about": "That difference plus the segregation energy is the change in the activation energy of the flux that this defect carries, while it's dilute and in equilibrium with the perfect crystal. A strongly bound one soon fills its sites, and then gains less. Another defect may carry more.", "easiest_direction_less_the_perfect_crystal_eV": {"r²SCAN": -2.14, "PBEsol": -1.98, "RPBE": -1.83}, "agreement": "The methods agree on the sign. In r²SCAN, PBEsol and RPBE that flux has a lower activation energy along the boundary. They span 0.31 eV, or 14% of the largest."}, "log10_rates": {"about": "The common logarithm of (kT/h) exp(−E/kT), per second, with that migration barrier as E. The prefactor is assumed, and entropies and correlation are left out, so it may be off by a few powers of ten. It's for a defect that is already there.", "at_100_C": {"easiest direction": {"r²SCAN": -31.7, "PBEsol": -30.6, "RPBE": -26.0, "spread": 5.7}, "perfect crystal": {"r²SCAN": -40.1, "PBEsol": -39.0, "RPBE": -34.0, "spread": 6.1}}, "at_400_C": {"easiest direction": {"r²SCAN": -11.6, "PBEsol": -11.0, "RPBE": -8.4, "spread": 3.2}, "perfect crystal": {"r²SCAN": -16.2, "PBEsol": -15.6, "RPBE": -12.8, "spread": 3.4}}}}, "structures": {"of": "Zr in place of Rh, with one Rh vacancy, at the boundary, relaxed in r²SCAN", "cell_A": [[8.4246, 5.159, 0.0], [-8.4246, 5.159, 0.0], [0.0, 0.0, 29.5467]], "boundary_at_z_A": 14.77, "symbols": "Al Al Al Al Al Al Al Al Al Al Al Al Rh Rh Rh Rh Rh Rh Rh Rh Rh Rh Rh Rh Al Al Al Al Al Al Al Al Al Al Al Al Al Al Al Al Al Al Al Al Al Al Al Al Al Al Al Al Al Al Al Al Al Al Al Al Al Al Al Al Al Al Al Al Al Al Al Al Al Al Al Al Al Al Al Al Al Al Al Al Al Al Al Al Al Al Al Al Al Al Al Al Al Al Al Al Al Al Al Al Al Al Al Al Rh Rh Rh Rh Rh Rh Rh Rh Rh Rh Rh Rh Rh Rh Rh Rh Rh Rh Rh Rh Rh Rh Rh Rh Rh Rh Rh Rh Rh Rh Rh Rh Rh Rh Rh Rh Rh Rh Rh Rh Rh Rh Rh Rh Rh Rh Rh Rh Rh Rh Rh Rh Rh Rh Rh Rh Rh Rh Rh Rh Rh Rh Rh Rh Rh Rh Rh Rh Rh Rh Rh Rh Rh Rh Rh Rh Rh Rh Rh Rh Rh Rh Zr", "lowest_form_A": [[-2.11, 5.2, 0.0], [-4.21, 6.93, 1.34], [-4.21, 6.93, 28.21], [2.11, 0.04, 0.0], [0.0, 1.77, 1.34], [0.0, 1.77, 28.21], [2.11, 5.2, 0.0], [0.0, 6.93, 1.34], [0.0, 6.93, 28.21], [6.32, 5.2, 0.0], [4.21, 6.93, 1.34], [4.21, 6.93, 28.21], [-2.11, 7.79, 0.0], [-4.21, 9.49, 1.37], [-4.21, 9.49, 28.17], [2.11, 2.63, 0.0], [0.0, 4.33, 1.37], [0.0, 4.33, 28.17], [2.11, 7.79, 0.0], [0.0, 9.49, 1.37], [0.0, 9.49, 28.17], [6.32, 7.79, 0.0], [4.21, 9.49, 1.37], [4.21, 9.49, 28.17], [-2.1, 8.61, 2.48], [-4.21, 5.16, 3.72], [-2.1, 6.86, 4.94], [-4.21, 8.57, 6.18], [-2.1, 5.12, 7.38], [-4.21, 6.83, 8.59], [-2.11, 8.54, 9.83], [-4.2, 10.28, 11.18], [-2.06, 6.83, 12.27], [-4.2, 8.44, 13.41], [-2.12, 10.31, 14.72], [-4.2, 8.59, 16.08], [-2.11, 6.92, 17.25], [-4.21, 10.38, 18.48], [-2.1, 8.65, 19.72], [-4.21, 6.93, 20.95], [-2.1, 5.21, 22.16], [-4.21, 8.64, 23.37], [-2.1, 6.91, 24.6], [-4.21, 5.2, 25.82], [-2.11, 8.63, 27.07], [2.11, 3.45, 2.48], [0.0, -0.0, 3.73], [2.11, 1.7, 4.94], [0.0, 3.41, 6.17], [2.11, -0.04, 7.38], [-0.01, 1.66, 8.59], [2.12, 3.38, 9.83], [0.01, 5.08, 11.04], [2.08, 1.68, 12.27], [0.02, 3.36, 13.41], [2.14, 5.15, 14.72], [0.07, 3.48, 16.13], [2.13, 1.77, 17.25], [0.02, 5.21, 18.52], [2.12, 3.49, 19.72], [0.0, 1.77, 20.95], [2.11, 0.05, 22.16], [0.0, 3.48, 23.38], [2.11, 1.75, 24.6], [0.0, 0.04, 25.82], [2.11, 3.47, 27.07], [2.11, 8.61, 2.48], [0.0, 5.16, 3.73], [2.11, 6.86, 4.94], [0.0, 8.57, 6.17], [2.12, 5.12, 7.39], [0.02, 6.82, 8.59], [2.12, 8.53, 9.84], [0.0, 10.23, 11.04], [2.06, 6.83, 12.25], [-0.01, 8.52, 13.41], [1.8, 10.3, 14.9], [-0.06, 8.63, 16.13], [2.16, 6.93, 17.26], [-0.01, 10.37, 18.52], [2.11, 8.65, 19.73], [0.0, 6.92, 20.95], [2.11, 5.2, 22.16], [0.0, 8.64, 23.38], [2.11, 6.91, 24.61], [0.0, 5.2, 25.82], [2.11, 8.63, 27.07], [6.32, 8.61, 2.48], [4.21, 5.16, 3.73], [6.32, 6.86, 4.94], [4.22, 8.56, 6.16], [6.32, 5.12, 7.39], [4.22, 6.82, 8.65], [6.32, 8.53, 9.84], [4.22, 10.23, 10.86], [6.38, 6.83, 12.25], [4.22, 7.31, 13.7], [6.64, 10.3, 14.9], [4.22, 8.63, 16.07], [6.28, 6.93, 17.26], [4.22, 10.37, 18.51], [6.33, 8.65, 19.73], [4.22, 6.93, 20.95], [6.32, 5.2, 22.16], [4.22, 8.64, 23.38], [6.32, 6.91, 24.6], [4.21, 5.2, 25.82], [6.32, 8.63, 27.07], [-2.1, 6.04, 2.51], [-4.21, 7.73, 3.78], [-2.1, 9.44, 4.96], [-4.21, 5.98, 6.17], [-2.1, 7.7, 7.39], [-4.21, 9.4, 8.62], [-2.1, 5.95, 9.79], [-4.2, 7.63, 11.04], [-2.11, 9.37, 12.25], [-2.11, 7.7, 14.75], [-4.2, 5.99, 16.11], [-2.13, 9.5, 17.28], [-4.21, 7.79, 18.55], [-2.1, 6.07, 19.73], [-4.21, 9.52, 20.95], [-2.1, 7.78, 22.16], [-4.21, 6.06, 23.37], [-2.1, 9.5, 24.59], [-4.21, 7.77, 25.77], [-2.1, 6.06, 27.04], [2.11, 0.88, 2.51], [0.0, 2.57, 3.77], [2.11, 4.28, 4.96], [0.0, 0.82, 6.17], [2.11, 2.54, 7.39], [0.01, 4.25, 8.59], [2.11, 0.79, 9.79], [0.01, 2.5, 10.96], [2.12, 4.22, 12.25], [-0.03, 0.81, 13.38], [2.13, 2.54, 14.75], [-0.05, 0.94, 16.2], [2.14, 4.34, 17.28], [0.01, 2.64, 18.56], [2.11, 0.91, 19.73], [0.01, 4.35, 20.96], [2.11, 2.63, 22.16], [0.0, 0.9, 23.37], [2.11, 4.34, 24.59], [0.0, 2.61, 25.77], [2.11, 0.9, 27.04], [2.11, 6.04, 2.51], [0.0, 7.73, 3.78], [2.11, 9.44, 4.95], [0.01, 5.98, 6.17], [2.11, 7.69, 7.39], [0.0, 9.41, 8.59], [2.14, 5.95, 9.83], [0.0, 7.66, 10.96], [2.1, 9.44, 12.27], [0.04, 5.97, 13.38], [2.06, 7.77, 14.8], [0.07, 6.1, 16.2], [2.1, 9.49, 17.31], [0.0, 7.8, 18.56], [2.12, 6.07, 19.73], [0.0, 9.51, 20.96], [2.11, 7.78, 22.17], [0.0, 6.06, 23.37], [2.11, 9.5, 24.59], [0.0, 7.77, 25.77], [2.11, 6.06, 27.04], [6.32, 6.04, 2.51], [4.21, 7.73, 3.77], [6.32, 9.44, 4.95], [4.22, 5.98, 6.19], [6.32, 7.69, 7.39], [4.22, 9.38, 8.56], [6.3, 5.95, 9.83], [4.22, 7.68, 11.14], [6.34, 9.43, 12.27], [6.39, 7.76, 14.8], [4.22, 6.05, 16.02], [6.34, 9.49, 17.31], [4.22, 7.8, 18.53], [6.32, 6.07, 19.73], [4.22, 9.51, 20.95], [6.32, 7.78, 22.16], [4.22, 6.06, 23.37], [6.32, 9.5, 24.59], [4.21, 7.77, 25.77], [6.32, 6.06, 27.04], [-4.21, 5.28, 13.58]], "top_of_the_easiest_route_A": [[-2.11, 5.2, 0.0], [-4.21, 6.93, 1.34], [-4.21, 6.93, 28.21], [2.11, 0.04, 0.0], [0.0, 1.77, 1.34], [0.0, 1.77, 28.21], [2.11, 5.2, 0.0], [0.0, 6.93, 1.34], [0.0, 6.93, 28.21], [6.32, 5.2, 0.0], [4.21, 6.93, 1.34], [4.21, 6.93, 28.21], [-2.11, 7.79, 0.0], [-4.21, 9.49, 1.37], [-4.21, 9.49, 28.17], [2.11, 2.63, 0.0], [0.0, 4.33, 1.37], [0.0, 4.33, 28.17], [2.11, 7.79, 0.0], [0.0, 9.49, 1.37], [0.0, 9.49, 28.17], [6.32, 7.79, 0.0], [4.21, 9.49, 1.37], [4.21, 9.49, 28.17], [-2.11, 8.62, 2.48], [-4.22, 5.17, 3.72], [-2.12, 6.88, 4.92], [-4.23, 8.6, 6.15], [-2.13, 5.14, 7.36], [-4.23, 6.86, 8.61], [-2.13, 8.56, 9.75], [-4.4, 10.33, 10.89], [-2.02, 6.62, 12.14], [-4.16, 7.05, 13.64], [-1.99, 10.36, 15.04], [-4.17, 8.64, 15.91], [-2.06, 6.89, 17.29], [-4.18, 10.33, 18.5], [-2.07, 8.61, 19.76], [-4.18, 6.9, 20.94], [-2.08, 5.18, 22.18], [-4.19, 8.62, 23.38], [-2.09, 6.9, 24.61], [-4.2, 5.18, 25.82], [-2.1, 8.62, 27.07], [2.1, 3.46, 2.48], [-0.01, 0.01, 3.72], [2.09, 1.72, 4.94], [-0.02, 3.43, 6.17], [2.1, -0.02, 7.38], [-0.03, 1.68, 8.6], [2.08, 3.39, 9.83], [-0.04, 5.06, 11.06], [2.01, 1.68, 12.24], [-0.06, 3.43, 13.42], [2.09, 5.09, 14.76], [0.05, 3.42, 16.14], [2.2, 1.73, 17.24], [0.06, 5.16, 18.55], [2.15, 3.45, 19.72], [0.04, 1.73, 20.97], [2.14, 0.02, 22.17], [0.03, 3.46, 23.39], [2.12, 1.74, 24.61], [0.01, 0.02, 25.83], [2.11, 3.46, 27.07], [2.1, 8.62, 2.48], [-0.01, 5.17, 3.72], [2.1, 6.88, 4.94], [-0.02, 8.6, 6.16], [2.08, 5.14, 7.37], [-0.04, 6.86, 8.57], [2.09, 8.57, 9.83], [0.01, 10.25, 11.05], [2.04, 6.78, 12.26], [0.12, 8.54, 13.47], [2.13, 10.28, 14.75], [0.04, 8.62, 16.18], [2.18, 6.89, 17.32], [0.05, 10.33, 18.54], [2.15, 8.63, 19.74], [0.03, 6.89, 20.97], [2.14, 5.18, 22.18], [0.02, 8.62, 23.38], [2.12, 6.9, 24.61], [0.01, 5.18, 25.83], [2.11, 8.62, 27.07], [6.32, 8.62, 2.48], [4.2, 5.18, 3.72], [6.31, 6.88, 4.94], [4.2, 8.59, 6.17], [6.3, 5.16, 7.39], [4.2, 6.86, 8.6], [6.29, 8.59, 9.88], [4.2, 10.33, 11.01], [6.3, 7.18, 12.32], [3.99, 8.04, 13.58], [6.59, 10.31, 15.04], [4.27, 8.62, 16.12], [6.35, 6.88, 17.32], [4.25, 10.35, 18.49], [6.36, 8.61, 19.77], [4.25, 6.9, 20.96], [6.35, 5.18, 22.18], [4.24, 8.62, 23.38], [6.34, 6.9, 24.62], [4.22, 5.18, 25.83], [6.32, 8.62, 27.07], [-2.11, 6.05, 2.5], [-4.22, 7.74, 3.77], [-2.12, 9.47, 4.93], [-4.23, 6.01, 6.17], [-2.13, 7.74, 7.33], [-4.24, 9.44, 8.55], [-2.12, 5.99, 9.73], [-4.21, 7.74, 11.05], [-1.95, 7.75, 14.81], [-4.13, 6.02, 16.01], [-2.08, 9.44, 17.34], [-4.16, 7.75, 18.51], [-2.07, 6.03, 19.75], [-4.18, 9.48, 20.95], [-2.08, 7.76, 22.18], [-4.19, 6.04, 23.38], [-2.09, 9.48, 24.6], [-4.2, 7.76, 25.78], [-2.1, 6.06, 27.04], [2.1, 0.89, 2.51], [-0.01, 2.58, 3.77], [2.09, 4.3, 4.94], [-0.01, 0.85, 6.17], [2.09, 2.56, 7.38], [-0.03, 4.27, 8.59], [2.1, 0.8, 9.8], [-0.02, 2.51, 10.97], [2.07, 4.22, 12.26], [-0.06, 0.81, 13.38], [2.06, 2.51, 14.78], [0.06, 0.88, 16.2], [2.17, 4.28, 17.28], [0.05, 2.6, 18.58], [2.15, 0.88, 19.73], [0.04, 4.32, 20.97], [2.14, 2.6, 22.17], [0.02, 0.88, 23.38], [2.12, 4.32, 24.6], [0.01, 2.6, 25.78], [2.11, 0.9, 27.04], [2.1, 6.05, 2.51], [-0.01, 7.74, 3.77], [2.09, 9.46, 4.95], [-0.02, 6.0, 6.16], [2.09, 7.73, 7.38], [-0.02, 9.44, 8.59], [2.03, 5.99, 9.76], [-0.04, 7.7, 10.99], [2.16, 9.4, 12.3], [-0.0, 5.98, 13.41], [2.03, 7.68, 14.9], [0.08, 6.04, 16.24], [2.17, 9.48, 17.3], [0.05, 7.76, 18.59], [2.15, 6.03, 19.75], [0.04, 9.48, 20.97], [2.14, 7.76, 22.18], [0.02, 6.03, 23.38], [2.12, 9.48, 24.6], [0.01, 7.76, 25.78], [2.11, 6.06, 27.04], [6.32, 6.05, 2.5], [4.2, 7.75, 3.77], [6.31, 9.46, 4.94], [4.19, 6.02, 6.16], [6.3, 7.72, 7.38], [4.21, 9.42, 8.59], [6.29, 5.98, 9.85], [4.18, 7.7, 11.04], [5.27, 9.88, 13.17], [4.25, 5.72, 13.38], [6.39, 7.71, 14.87], [4.24, 6.04, 16.14], [6.36, 9.45, 17.36], [4.26, 7.76, 18.56], [6.35, 6.03, 19.76], [4.25, 9.48, 20.96], [6.35, 7.76, 22.18], [4.24, 6.03, 23.38], [6.34, 9.48, 24.6], [4.22, 7.76, 25.78], [6.32, 6.06, 27.04], [-2.4, 9.37, 12.5]]}, "notes_on_the_results": {"doubts": ["For Zr in place of Rh, with one Rh vacancy, at the boundary: in this narrow cell it can travel through its periodic image, by a closed row of displaced atoms or by leaving a part of itself behind, which is no lone defect's route. Such forms, and the hops whose proposed paths do so, were set aside. ", "For Zr in place of Rh, with one Rh vacancy, at the boundary: its route along [1-10] passes a form with an atom on another element's site, and such routes weren't sought systematically.", "For Zr in place of Rh, with one Rh vacancy, at the boundary: its route along [11-1] passes a form with an atom on another element's site, and such routes weren't sought systematically."]}, "run_times": ["search for forms and paths on the learned potential PET-MAD, 3 runs (191 atoms): 29 to 3,211 s each on 16 vCPUs (AMD EPYC 9755).", "force constants on the learned potential PET-MAD, from which DFT's optimiser starts, 12 runs (191 atoms): 65 to 434 s each on 8 vCPUs (AMD EPYC 9755).", "r²SCAN relaxations of forms, paths and saddles in the DFT code, 13 runs (191 atoms): 25 to 121 s each on one H100.", "search for forms and paths on the learned potential PET-MAD, 13 runs (127 to 191 atoms): 2 to 538 s each on 8 vCPUs (AMD EPYC 9755).", "r²SCAN single point, with a search for lower electronic states, in the DFT code, 20 runs (127 to 432 atoms): 32 to 165 s each on one H100.", "PBEsol stresses of the perfect crystal, for its lattice, in the DFT code (2 atoms): 10 s on 16 vCPUs (AMD EPYC).", "PBEsol single point, with a search for lower electronic states, in the DFT code, 5 runs (127 to 191 atoms): 18 to 32 s each on one H100.", "RPBE stresses of the perfect crystal, for its lattice, in the DFT code (2 atoms): 8 s on 16 vCPUs (AMD EPYC).", "RPBE single point, with a search for lower electronic states, in the DFT code, 5 runs (127 to 191 atoms): 21 to 33 s each on one H100.", "r²SCAN single point, with a search for lower electronic states, in the DFT code, 2 runs (128 to 192 atoms): 207 to 923 s each on 16 vCPUs (AMD EPYC).", "PBEsol single point, with a search for lower electronic states, in the DFT code, 2 runs (128 to 192 atoms): 87 to 437 s each on 16 vCPUs (AMD EPYC).", "RPBE single point, with a search for lower electronic states, in the DFT code, 2 runs (128 to 192 atoms): 80 to 378 s each on 16 vCPUs (AMD EPYC).", "r²SCAN relaxations of forms, paths and saddles in the DFT code, 5 runs (127 atoms): 273 to 917 s each on 8 vCPUs (AMD EPYC 9755).", "r²SCAN relaxation (127 atoms): 156 s on 8 vCPUs (AMD EPYC 9755).", "r²SCAN relaxation (431 atoms): 17 s on one H100."]}